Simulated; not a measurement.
{"formula": "Mo2N", "space_group": "I4_1/amd", "property": "relaxed structure and ground state", "method": {"name": "vdW-DF-cx", "program": "VASP 6.6.1", "in_general": "The crystal is relaxed with density functional theory in VASP, a plane-wave PAW code, using vdW-DF-cx, a nonlocal van der Waals functional, with spin. DFT starts from a learned potential's guess (PET-MAD or PET-OMat) where that lies near the starting structure, and from the starting structure too where the guess goes far. A few collinear magnetic orders are tried wherever a moment survives, and the relaxation keeps the starting symmetry unless such an order lowers it. All this is at 0 K, for perfectly ordered crystals, without zero-point energy, spin–orbit coupling or a Hubbard U. VASP gives the energies, forces and stresses, and our own optimiser moves the atoms and the cell, with the stress corrected for the finite cutoff."}, "values": {"volume_Å3_per_atom": 11.84, "density_g_per_cm3": 9.63, "formation_energy_eV_per_atom": -0.419, "band_gap_eV": 0.0, "magnetic_order": "none"}, "structure": {"origin_choice": 2, "cell": {"a": 4.228, "c": 7.947}, "sites": [["Mo", "8e", 0, 0.25, 0.1372], ["N", "4a", 0, 0.75, 0.125]], "relaxed_in": "vdW-DF-cx", "starting_structure": "a measured one from the Crystallography Open Database", "before_relaxation": {"space_group": "I4_1/amd", "origin_choice": 2, "cell": {"a": 4.2, "c": 8}, "sites": [["Mo", "8e", 0, 0.25, 0.133], ["N", "4a", 0, 0.75, 0.125]]}}, "measured": ["Measured at an unlisted temperature: a = 4.200 Å and c = 8.000 Å (Monatshefte für Chemie 101, 127, 1970; COD 1541975). The relaxed volume is 0.7% larger. In the measured cell, the relaxed fractional coordinates put every atom within 0.04 Å of its measured place."], "notes_on_the_results": {"notes": ["Relaxed Mo₂N: space group I4_1/amd, 6 atoms in the primitive cell, 11.84 Å³ per atom, 9.63 g/cm³", "Neighbours: Mo has 3 N (1 at 2.08 and 2 at 2.12 Å) and 12 Mo at 2.77 to 3.04 Å. N has 6 Mo (2 at 2.08 and 4 at 2.12 Å) [NMo₆ octahedron].", "Formation energy: −0.419 eV per atom, from bcc Mo (space group Im-3m) and N₂ molecules.", "Magnetism: no moments. No lower state came from starting with parallel or opposed spins.", "Band gap (vdW-DF-cx): none, so it is a metal. The density of states at the Fermi level, averaged over about 0.1 eV, is 0.74 per eV per atom."]}, "run_times": {"this_calculation": ["VASP, vdW-DF-cx single point, 12 runs: from 25 s (6 atoms, 75 k-points, spin-polarised, light settings) to 3.4 min (12 atoms, 216 k-points, spin-polarised, light settings) on 16 vCPUs, summing to 14 min.", "The learned potential PET-OMat, finite-difference Hessian to precondition DFT's relaxation, 2 runs (6 atoms): 8 to 9 s each on 4 vCPUs (AMD EPYC).", "VASP, vdW-DF-cx relaxation, 2 runs (6 atoms, 4 steps): 91 s (245 k-points) and 3.0 min (800 k-points) on 16 vCPUs (AMD EPYC).", "VASP, vdW-DF-cx single point with band energies (6 atoms, 600 k-points, bands at 153 k-points): 71 s on 16 vCPUs (AMD EPYC).", "Together these used 5.4 vCPU-hours."]}}